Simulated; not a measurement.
{"formula": "ZnGa2S4", "space_group": "I-4", "property": "relaxed structure and ground state", "method": {"name": "OFR2", "program": "VASP 6.6.1", "in_general": "The crystal is relaxed with density functional theory in VASP, a plane-wave PAW code, using OFR2, a meta-GGA functional that takes the density's Laplacian in place of the orbitals' kinetic energy, with spin. DFT starts from a learned potential's guess (PET-MAD or PET-OMat) where that lies near the starting structure, and from the starting structure too where the guess goes far. A few collinear magnetic orders are tried wherever a moment survives, and the relaxation keeps the starting symmetry unless such an order lowers it. All this is at 0 K, for perfectly ordered crystals, without zero-point energy, spin–orbit coupling, a Hubbard U or long-range dispersion forces. VASP gives the energies, forces and stresses, and our own optimiser moves the atoms and the cell, with the stress corrected for the finite cutoff. In our tests 14 of 17 magnets with up to four atoms gave a result, for 4 to 38 core-hours each, and most larger ones hadn't after three hours on 16 CPUs. Its stress missed its energy's slope by enough to move the volumes of elemental H, Mn and Fe by 4 to 5%, and its forces on Zr were noisy by up to 0.08 eV/Å. Two elements that it doesn't take here converged in it to energies that seem too low by over 0.1 eV per atom, and a compound could do the same.", "caveats": ["In our tests this functional took one or more elements, which it isn't run on, to energies that seem too low by over 0.1 eV per atom. A compound could do the same."]}, "values": {"volume_Å3_per_atom": 20.49, "density_g_per_cm3": 3.86, "formation_energy_eV_per_atom": -0.801, "band_gap_eV": 2.55, "least_direct_gap_eV": 2.55, "magnetic_order": "none"}, "structure": {"cell": {"a": 5.268, "c": 10.34}, "sites": [["Zn", "2a", 0, 0, 0], ["Ga", "2b", 0, 0, 0.5], ["Ga", "2c", 0, 0.5, 0.25], ["S", "8g", 0.2375, 0.2554, 0.6316]], "relaxed_in": "OFR2", "starting_structure": "a calculated one from the Materials Project", "before_relaxation": {"space_group": "I-4", "cell": {"a": 5.309, "c": 10.415}, "sites": [["Zn", "2a", 0, 0, 0], ["Ga", "2b", 0, 0, 0.5], ["Ga", "2c", 0, 0.5, 0.25], ["S", "8g", 0.2409, 0.2506, 0.6301]]}}, "notes_on_the_results": {"notes": ["Relaxed ZnGa₂S₄: space group I-4, 7 atoms in the primitive cell, 20.49 Å³ per atom, 3.86 g/cm³", "Neighbours: Zn has 4 S at 2.33 Å [ZnS₄ tetrahedron]. Ga1 has 4 S at 2.29 Å [GaS₄ tetrahedron]. Ga2 has 4 S at 2.28 Å [GaS₄ tetrahedron, angles 107 to 115°]. S has 2 Ga at 2.28 and 2.29 Å and 1 Zn at 2.33 Å. The shortest Zn–Ga distance is 3.69 Å and Ga–Ga 3.69 Å.", "Formation energy: −0.801 eV per atom, from hcp Zn (space group P6_3/mmc), α-Ga (space group Cmce) and orthorhombic S₈ (space group Fddd).", "Magnetism: no moments survive from a start with parallel spins.", "Band gap (OFR2): 2.55 eV, direct, at Γ."]}, "run_times": {"this_calculation": ["VASP, OFR2 single point, 2 runs (7 atoms): 86 s (32 k-points, spin-polarised, light settings) and 2.2 min (128 k-points) on 4 vCPUs.", "The learned potential PET-OMat, finite-difference Hessian to precondition DFT's relaxation (7 atoms): 8 s on 4 vCPUs (AMD EPYC).", "VASP, OFR2 relaxation (7 atoms, 32 k-points, 3 steps): 2.5 min on 4 vCPUs (Intel Xeon).", "VASP, OFR2 single point with band energies (7 atoms, 75 k-points, bands at 108 k-points): 3.6 min on 4 vCPUs (AMD EPYC).", "Together these used 39 vCPU-minutes."]}}